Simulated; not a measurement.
{"formula": "CuAuIn", "space_group": "Imma", "property": "orbital make-up of the electronic states", "method": {"name": "r²SCAN, with Löwdin's projections of the states", "program": "our DFT code", "known_error": "In our tests on 61 crystals, our DFT code and VASP agreed within 0.05 eV on a centre and 1 point on a share nine times in ten, but another choice of orbitals often changes a share by 10 to 60% of itself, and typically moves a centre by 0.1 eV, or by 0.3 for an early metal's d and 0.7 for a metal's p."}, "notes": ["Our DFT code projects the states on free atoms' orbitals, made orthogonal by Löwdin's method, and our own script averages over energy, so counts and shares are approximate.", "A shell's centre is the mean energy of the middle 80% of its filled states, over all its element's atoms, and its marks are the means around their 10% and 90% points. Its count includes its share of the bonds, so a formally empty shell has one too.", "Energies are from the Fermi level, and states are counted down to −12 eV, or −17 for In 5s and In 5p. A shell may have gaps between its marks, so its centre is a mean and needn't be a level. Weight in a distant band can pull a mark far out, and the centre too.", "Densities of states are of both spins, and are converged to about 5%, except beside narrow peaks and in dips. Those at the Fermi level are averaged over about 0.1 eV, so beside a steep edge they take in its tail.", "The rest of the states lies in shells that aren't named, such as most elements' outer s, or in no orbital, as between the atoms. Most metals' empty p shells aren't projected on, so their neighbours' counts and shares take in part of that weight.", "These states are calculated without spin–orbit coupling, which would split Au 5d and In 5p."], "structure": {"cell": {"a": 5.238, "b": 5.499, "c": 7.235}, "sites": [["Cu", "4c", 0.25, 0.25, 0.25], ["Au", "4a", 0, 0, 0], ["In", "4e", 0, 0.25, 0.6161]], "relaxed_in": "r²SCAN", "starting_structure": "a calculated one from the Alexandria database"}, "values": {"filled_shells": {"Cu 3d": {"electrons_per_atom": 9.8, "centre_eV": -2.7, "lower_mark_eV": -4.3, "upper_mark_eV": -1.9}, "Au 5d": {"electrons_per_atom": 9.7, "centre_eV": -5.06, "lower_mark_eV": -6.6, "upper_mark_eV": -2.8}, "In 5s": {"electrons_per_atom": 1.3, "centre_eV": -5.39, "lower_mark_eV": -9.0, "upper_mark_eV": -1.2}, "In 5p": {"electrons_per_atom": 2.2, "centre_eV": -3.98, "lower_mark_eV": -7.9, "upper_mark_eV": -0.4}}, "states_at_the_fermi_level_per_eV_per_atom": 0.29, "mean_states_per_eV_per_atom_in_ranges_from_the_fermi_level": {"−1.5 to 0 eV": 0.34, "−0.3 to 0 eV": 0.33, "0 to 0.3 eV": 0.27, "0 to 1.5 eV": 0.26}, "shares_at_the_fermi_level_percent": {"In 5p": 42, "In 5s": 15, "Au 5d": 11, "Cu 3d": 10, "the rest": 21}, "states_at_the_fermi_level_per_eV_per_atom_of_its_element": {"Cu 3d": 0.091, "Au 5d": 0.096, "In 5s": 0.13, "In 5p": 0.36}}, "ground_state": {"method": "r²SCAN", "program": "our DFT code", "energy_above_hull_meV_per_atom": 123, "magnetic_order": "none"}, "notes_on_the_results": {"notes": ["Within 1.5 eV of the Fermi level the density of states, per eV and atom and averaged over about 0.1 eV, is highest (0.51) at −0.70 eV. It stays above half of that from −0.93 to +0.38 eV. Within 1.5 eV of the Fermi level it is lowest (0.17) at −1.05 eV.", "The remaining notes are on the crystal's structure and ground state.", "The crystal's relaxation began in space group C2/c with 6 atoms in the primitive cell, and ended within 0.03 Å of the higher symmetry of space group Imma."]}, "run_times": {"this_property": ["Our DFT code, r²SCAN single point with density of states (6 atoms, 9×9×9 k-mesh, 16×16×16 k-mesh for the density of states): 13 s on 16 vCPUs (AMD EPYC)."]}}